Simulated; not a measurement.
{"formula": "YSc3S4", "space_group": "Cmmm", "property": "relaxed structure and formation energy", "method": {"name": "r²SCAN", "program": "dft", "known_error": "On compounds other than oxides and halides in our tests, it missed measured formation enthalpies by 0.06 eV per atom and volumes by 1.6% on average. Its competing phases and elements may have used any of our builds. Put on one zero, their energies agreed within 0.13 meV per atom in nine of ten, but about one magnetic run in fifty ended in another state."}, "notes": ["A learned potential took the relaxation's first steps, and DFT finished it. No distortion of lower symmetry was looked for, except any that an order of spins or orbitals brings, so the crystal may be unstable against one.", "The hull is built from a list of measured and predicted phases of these elements, in the same method. Most of those were relaxed by a learned potential and then loosely by DFT, which in a few left the potential's cell as it was.", "In our tests the cohesive energies of 22 transition metals missed by 0.4 eV per atom on average, and a compound carries its elements' errors in proportion.", "The states at the Fermi level are averaged over about 0.1 eV.", "A label such as Sc1 counts that element's sites, in the structure's order.", "The formation energy is relative to hcp Y (ferromagnetic in r²SCAN, unlike the real metal; the moments lower that metal by about 40 meV per Y atom), hcp Sc (ferromagnetic in r²SCAN, unlike the real metal; the moments lower that metal by about 40 meV per Sc atom) and orthorhombic S₈.", "Our list of phases has no other structure of this formula, so none was compared."], "values": {"formation_energy_eV_per_atom": -2.13, "energy_above_hull_meV_per_atom": 28, "cohesive_energy_eV_per_atom": 5.63, "band_gap_eV": 0.0, "states_at_fermi_level_per_eV_per_atom": 0.5, "unenhanced_sommerfeld_coefficient_mJ_per_K2_per_mol_of_atoms": 1.18, "density_g_per_cm3": 3.94, "volume_Å3_per_atom": 18.56, "magnetic_order": "none", "dimensions_of_bonding": 3, "is_polar": false, "nearest_neighbours_Å": {"Sc–S": 2.59, "Y–S": 2.71}, "neighbours": {"Y": "6 S at 2.71 Å [YS₆ octahedron]", "Sc1": "6 S at 2.59 Å [ScS₆ octahedron]", "Sc2": "6 S at 2.65 Å [ScS₆ octahedron]", "S1": "4 Sc (2 at 2.59 and 2 at 2.65 Å) and 2 Y at 2.71 Å", "S2": "5 Sc (1 at 2.59 and 4 at 2.65 Å) and 1 Y at 2.71 Å"}, "shortest_distances_of_other_pairs_Å": {"Y–Sc": 3.74, "Sc–Sc": 3.74, "Y–Y": 3.75}, "lowest_mixture_of_other_formulas": [{"formula": "ScS", "space_group": "P6_3/mmc", "share_of_atoms": 0.75, "formation_energy_eV_per_atom": -2.123, "structure_is_by_analogy": true}, {"formula": "YS", "space_group": "Fm-3m", "share_of_atoms": 0.25, "formation_energy_eV_per_atom": -2.264, "structure_is_from": "the Materials Project"}], "energy_above_that_mixture_meV_per_atom": 28}, "structure": {"cell": {"a": 7.486, "b": 10.59, "c": 3.746}, "sites": [["Y", "2a", 0, 0, 0], ["Sc", "2b", 0.5, 0, 0], ["Sc", "4f", 0.25, 0.25, 0.5], ["S", "4h", 0.2612, 0, 0.5], ["S", "4i", 0, 0.2556, 0]], "relaxed_in": "r²SCAN", "before_relaxation": {"source": "a calculated one from the Alexandria database", "space_group": "Cmmm", "cell": {"a": 7.537, "b": 10.619, "c": 3.736}, "sites": [["Y", "2a", 0, 0, 0], ["Sc", "2b", 0.5, 0, 0], ["Sc", "4f", 0.25, 0.25, 0.5], ["S", "4h", 0.2617, 0, 0.5], ["S", "4i", 0, 0.2558, 0]]}}, "notes_on_the_results": {"notes": ["Through its 6 S, Y shares edges with 2 Y and 10 Sc, and corners with 6 Sc. Through its 6 S, Sc1 shares edges with 2 Y and 10 Sc, and corners with 6 Y. Through its 6 S, Sc2 shares edges with 4 Y and 8 Sc, and corners with 6 Sc (Sc–S–Sc 176 to 177°).", "No lower state came from starting with parallel or opposed spins."]}, "run_times": {"relaxation_and_ground_state": ["The learned potential PET-MAD, first guess at the structure, which DFT may not use (8 atoms): 16 s on 4 vCPUs (AMD EPYC).", "r²SCAN single point, 9 runs (8 atoms): from 7 s (240 k-points, light settings) to 19 s (240 k-points, spin-polarised, light settings) on 4 vCPUs (AMD EPYC), summing to 1.8 min.", "r²SCAN single point, 3 runs (16 atoms, spin-polarised, light settings): from 9 s (5×5×5 k-mesh) to 11 s (120 k-points) on 16 vCPUs (AMD EPYC), summing to 30 s.", "r²SCAN relaxation (8 atoms, 250 k-points, 4 steps): 5 s on 16 vCPUs (AMD EPYC).", "r²SCAN single point with band energies (8 atoms, 324 k-points, bands at 247 k-points): 13 s on 16 vCPUs (AMD EPYC).", "Together these used 21 vCPU-minutes."]}}